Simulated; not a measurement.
{"material": "amorphous SiO₂/largely crystalline HfO₂ with an oxide layer of 50% Ba and 50% Ta", "family": "dipole layers between amorphous silica and largely crystalline hafnia", "design": {"dopant": "Ta", "codopant": "Ba", "share": 50}, "added_cations_1e14_per_cm2": {"Ba": 3.63, "Ta": 3.63}, "method": "Learned potentials made this structure. NEP89 quenched the two films, and PET-MAD relaxed them, and then, with every mass set to 25 u, melted the middle of the stack at 5000 K, held it at 3200 K for 4.5 ps, cooled it to 1400 K in 9 ps and then to 100 K, and relaxed it. r²SCAN at 500 eV (PAW, Γ point, dipole correction) then relaxed it for up to 12 steps, towards 0.12 eV/Å. Atoms tagged 0 stayed where the potentials put them, and those tagged 2 moved as one body. The undoped stacks' and crystalline oxides' values were calculated beforehand in the DFT code, with the same PAW files. A threshold shift is the vacuum step of a blank, which is the same stack with a layer of HfO₂, less this stack's.", "check_against_measurements": "This method missed its check: for six elements, differences between mean shifts were 0.32 V off, where 0.25 was allowed and predicting no change gives 0.44. That supports a large change's direction, and not its size. The other quantities are unchecked. No measured shift was compared for Ba.", "limits": "There is no silicon channel, gate metal or fixed charge, and the layer was put at the interface by hand. The potentials have no explicit long-range electrostatics. PET-MAD's energies favour large dipoles more than r²SCAN's do, so it probably exaggerates differences between layers. The slab's free faces can set its gap. The melt's height is fixed by an assumed volume for each oxide, which the added thickness mostly repeats.", "note": "This is one small glass. Its step scatters from glass to glass by 0.6 to 1.2 V, depending on the layer, so only the mean of many is a prediction. A state's shares are as the DFT code divides it among the atoms, and another division would give other shares.", "zero_of_the_shifts": "The blank only adds HfO₂ to HfO₂, which should shift nothing, yet its vacuum step lies 0.26 ± 0.05 V from that of the stack with no layer, for an unknown cause. So the zero of these shifts is unsure by about that much, and those from the blank were mostly more negative than the measured ones.", "threshold_shift_of_all_cells_V": {"mean": -0.731, "standard_error": 0.082, "cells": 128, "mean_from_the_stack_with_no_layer": -0.466}, "r2SCAN": {"vacuum_step_hafnia_less_silica_eV": -2.001, "slab_gap_eV": 3.458, "highest_filled_state_shares": {"O": 0.93, "Si": 0.05, "Hf": 0.0, "Ta": 0.0, "Ba": 0.01}, "lowest_empty_state_shares": {"O": 0.37, "Si": 0.0, "Hf": 0.18, "Ta": 0.43, "Ba": 0.01}, "threshold_shift_V": 0.706, "largest_force_left_eV_per_angstrom": 0.077, "dopants": {"Ba": {"effective_coordination_number": 5.3, "oxygen_bond_angstrom": 2.68, "share_of_its_oxygens_on_Si": 0.5, "share_of_its_oxygens_on_Hf": 0.36}, "Ta": {"effective_coordination_number": 4.24, "oxygen_bond_angstrom": 1.891, "share_of_its_oxygens_on_Si": 0.19, "share_of_its_oxygens_on_Hf": 0.5}}, "Si_O_Si_bridges": 44, "oxygens_on_one_Si": 8, "O_O_bonds": 0}, "structure_from_the_learned_potentials": {"cell_angstrom": [10.5, 10.5, 30.0], "elements": "O O Si O O O O Si O O O Si O O O Si O Si Si O O O O O O O Si O Si Si O O O Si O O Si O Si O Si O O O O Si O O Si O Si O O O O Si O O Si O O Si Si O O Si Si O Si Si O O O O Hf O O O O O O O O O Hf Hf O Hf Hf O O Hf O Hf O O O Hf O Hf Hf O O O O O O Hf Hf O O O Hf Hf O O Hf O Hf O O Hf O O O Hf O O O O Hf Hf O Hf O O O Hf O O O O Hf Hf O O O Ta Ta O O O O O O Ta Ta O Ba Ba O Ba Ba O O O", "tags": "1000100110000110010010110010011010101111100110011111001110000100111100112212111222122212111221121121212122212211121212112222122111122211211121211111111111111111111111", "positions_angstrom": [[6.476, 9.128, 9.971], [10.329, 9.98, 5.596], [3.38, 1.358, 6.299], [6.757, 5.049, 8.493], [0.382, 9.116, 10.256], [6.169, 8.656, 5.795], [4.841, 9.188, 7.978], [3.251, 1.366, 14.637], [5.661, 5.669, 13.578], [3.032, 5.545, 5.37], [8.821, 7.913, 5.672], [7.364, 7.682, 6.339], [7.902, 3.769, 6.524], [8.637, 7.722, 10.316], [3.655, 1.896, 10.701], [0.332, 0.782, 6.414], [10.494, 8.426, 7.704], [4.342, 2.056, 9.209], [10.331, 9.633, 8.793], [9.469, 2.91, 8.52], [0.199, 2.41, 10.824], [4.723, 3.605, 9.12], [5.674, 5.548, 10.857], [5.56, 0.961, 9.184], [10.488, 4.592, 6.816], [1.016, 7.548, 5.405], [10.226, 3.539, 9.84], [3.54, 8.05, 6.033], [9.413, 3.357, 6.959], [6.255, 6.363, 12.174], [9.669, 6.141, 16.554], [0.295, 0.471, 8.018], [9.744, 4.442, 13.094], [10.304, 8.426, 6.074], [5.96, 7.881, 12.279], [1.853, 0.997, 5.978], [9.852, 8.243, 11.294], [7.84, 5.983, 12.331], [4.256, 0.718, 11.654], [8.102, 2.266, 12.743], [8.873, 3.3, 13.858], [9.912, 2.078, 6.092], [6.963, 6.157, 6.035], [6.776, 3.184, 10.6], [0.927, 4.534, 9.279], [3.625, 4.202, 6.137], [1.872, 6.428, 7.536], [4.599, 8.922, 14.755], [7.814, 8.624, 9.276], [4.14, 9.896, 10.69], [6.006, 4.394, 9.777], [9.442, 9.25, 12.456], [3.558, 1.579, 7.906], [3.666, 2.724, 5.447], [5.891, 0.939, 11.931], [5.198, 9.881, 9.406], [3.486, 0.754, 13.096], [4.324, 0.111, 5.832], [2.386, 6.914, 6.052], [5.187, 4.408, 6.504], [7.48, 7.823, 7.938], [9.319, 5.491, 11.905], [4.714, 9.126, 6.376], [2.556, 3.998, 7.36], [10.348, 6.773, 11.852], [6.658, 2.395, 11.992], [6.027, 4.216, 14.152], [5.653, 3.147, 13.019], [6.7, 4.818, 6.881], [1.29, 4.928, 7.772], [9.231, 4.652, 10.539], [8.734, 9.918, 8.98], [6.405, 5.732, 24.565], [1.155, 8.486, 22.804], [2.77, 8.394, 19.505], [1.147, 5.758, 22.613], [3.222, 9.362, 17.61], [2.916, 2.969, 14.462], [1.172, 1.228, 18.152], [4.659, 8.488, 22.793], [4.658, 0.513, 22.608], [6.406, 0.482, 24.56], [9.827, 4.661, 21.022], [2.903, 5.734, 24.559], [9.908, 9.606, 23.102], [8.154, 1.769, 24.198], [2.72, 6.959, 20.83], [8.154, 7.018, 24.195], [0.941, 0.804, 20.248], [2.97, 4.535, 20.963], [7.01, 0.12, 16.142], [4.655, 1.771, 24.191], [4.654, 3.237, 22.802], [4.724, 0.747, 20.435], [6.388, 4.621, 21.0], [9.905, 8.171, 24.63], [5.45, 10.382, 18.619], [8.177, 0.675, 20.566], [6.403, 8.173, 24.617], [4.676, 6.063, 20.578], [4.655, 7.023, 24.186], [7.876, 4.663, 18.844], [6.403, 2.923, 24.626], [6.55, 1.913, 20.565], [1.151, 3.234, 22.802], [9.902, 5.729, 24.565], [8.161, 8.483, 22.804], [9.679, 8.634, 19.103], [9.9, 4.353, 23.095], [9.902, 2.921, 24.622], [6.325, 9.843, 20.926], [8.129, 9.937, 18.971], [8.2, 5.902, 20.426], [2.902, 4.354, 23.095], [9.836, 9.855, 20.94], [2.908, 8.173, 24.616], [1.468, 10.113, 16.974], [9.908, 0.481, 24.574], [2.981, 3.401, 19.263], [6.485, 7.105, 20.657], [2.903, 2.922, 24.622], [2.908, 9.606, 23.091], [8.161, 0.507, 22.617], [4.656, 5.758, 22.609], [9.995, 7.078, 20.356], [1.153, 1.77, 24.194], [2.91, 0.482, 24.559], [4.567, 7.619, 19.207], [2.002, 8.147, 15.828], [3.211, 9.808, 20.836], [6.289, 3.47, 19.287], [6.405, 4.354, 23.096], [8.152, 3.23, 22.802], [1.152, 7.02, 24.194], [9.732, 1.811, 20.053], [1.454, 6.893, 18.49], [8.152, 5.757, 22.613], [1.032, 5.666, 20.459], [4.485, 1.234, 15.698], [4.647, 2.168, 18.886], [1.151, 0.511, 22.613], [10.388, 8.776, 17.137], [6.412, 9.606, 23.091], [6.428, 8.556, 19.133], [2.719, 1.79, 20.476], [7.599, 4.074, 14.594], [4.047, 6.223, 16.059], [3.27, 4.412, 15.722], [0.838, 6.856, 16.681], [5.846, 8.155, 17.12], [1.182, 4.244, 19.055], [5.216, 4.02, 15.516], [1.601, 5.363, 15.743], [2.981, 3.481, 17.201], [9.744, 2.428, 14.832], [4.121, 8.118, 16.233], [5.828, 1.024, 17.07], [1.971, 0.581, 15.262], [0.394, 0.916, 12.638], [9.875, 3.136, 17.436], [8.072, 7.376, 18.741], [7.15, 6.003, 16.606], [7.031, 9.526, 13.62], [1.085, 9.519, 19.217], [4.691, 4.744, 19.012], [6.949, 2.462, 17.583]]}, "structure_after_r2SCAN": {"cell_angstrom": [10.5, 10.5, 30.0], "elements": "O O Si O O O O Si O O O Si O O O Si O Si Si O O O O O O O Si O Si Si O O O Si O O Si O Si O Si O O O O Si O O Si O Si O O O O Si O O Si O O Si Si O O Si Si O Si Si O O O O Hf O O O O O O O O O Hf Hf O Hf Hf O O Hf O Hf O O O Hf O Hf Hf O O O O O O Hf Hf O O O Hf Hf O O Hf O Hf O O Hf O O O Hf O O O O Hf Hf O Hf O O O Hf O O O O Hf Hf O O O Ta Ta O O O O O O Ta Ta O Ba Ba O Ba Ba O O O", "tags": "1000100110000110010010110010011010101111100110011111001110000100111100112212111222122212111221121121212122212211121212112222122111122211211121211111111111111111111111", "positions_angstrom": [[6.49, 9.123, 9.983], [10.329, 9.98, 5.596], [3.38, 1.358, 6.299], [6.757, 5.049, 8.493], [0.387, 9.09, 10.247], [6.169, 8.656, 5.795], [4.841, 9.188, 7.978], [3.211, 1.325, 14.507], [5.722, 5.572, 13.574], [3.032, 5.545, 5.37], [8.821, 7.913, 5.672], [7.364, 7.682, 6.339], [7.902, 3.769, 6.524], [8.65, 7.698, 10.31], [3.664, 1.87, 10.67], [0.332, 0.782, 6.414], [10.494, 8.426, 7.704], [4.359, 2.051, 9.19], [10.331, 9.633, 8.793], [9.469, 2.91, 8.52], [0.236, 2.403, 10.799], [4.723, 3.605, 9.12], [5.71, 5.485, 10.876], [5.58, 0.955, 9.165], [10.488, 4.592, 6.816], [1.016, 7.548, 5.405], [10.238, 3.53, 9.829], [3.54, 8.05, 6.033], [9.413, 3.357, 6.959], [6.29, 6.301, 12.179], [9.554, 6.112, 16.323], [0.295, 0.471, 8.018], [9.737, 4.364, 13.088], [10.304, 8.426, 6.074], [5.966, 7.81, 12.278], [1.853, 0.997, 5.978], [9.882, 8.183, 11.282], [7.88, 5.958, 12.347], [4.252, 0.667, 11.588], [8.109, 2.173, 12.642], [8.869, 3.173, 13.774], [9.912, 2.078, 6.092], [6.963, 6.157, 6.035], [6.794, 3.129, 10.537], [0.922, 4.546, 9.278], [3.625, 4.202, 6.137], [1.872, 6.428, 7.536], [4.523, 8.923, 14.577], [7.822, 8.609, 9.281], [4.123, 9.858, 10.625], [6.021, 4.366, 9.762], [9.486, 9.174, 12.462], [3.558, 1.579, 7.906], [3.666, 2.724, 5.447], [5.886, 0.874, 11.863], [5.22, 9.872, 9.385], [3.459, 0.664, 13.005], [4.324, 0.111, 5.832], [2.386, 6.914, 6.052], [5.187, 4.408, 6.504], [7.48, 7.823, 7.938], [9.343, 5.439, 11.911], [4.714, 9.126, 6.376], [2.556, 3.998, 7.36], [10.378, 6.713, 11.842], [6.661, 2.323, 11.912], [6.018, 4.089, 14.112], [5.654, 3.063, 12.945], [6.7, 4.818, 6.881], [1.29, 4.928, 7.772], [9.227, 4.617, 10.542], [8.738, 9.91, 8.996], [6.25, 5.611, 24.337], [1.0, 8.365, 22.576], [2.618, 8.285, 19.277], [0.992, 5.637, 22.385], [3.099, 9.303, 17.414], [2.888, 2.915, 14.246], [1.095, 1.176, 17.99], [4.504, 8.367, 22.564], [4.503, 0.392, 22.379], [6.251, 0.361, 24.332], [9.674, 4.556, 20.79], [2.748, 5.612, 24.33], [9.753, 9.485, 22.874], [7.999, 1.648, 23.969], [2.551, 6.852, 20.603], [7.999, 6.897, 23.966], [0.819, 0.684, 20.053], [2.823, 4.414, 20.731], [6.939, -0.023, 15.986], [4.5, 1.65, 23.963], [4.499, 3.115, 22.574], [4.572, 0.654, 20.222], [6.237, 4.5, 20.778], [9.75, 8.05, 24.401], [5.312, 10.278, 18.444], [8.031, 0.573, 20.345], [6.248, 8.052, 24.388], [4.512, 5.947, 20.351], [4.5, 6.902, 23.958], [7.708, 4.592, 18.612], [6.248, 2.802, 24.398], [6.397, 1.803, 20.354], [0.996, 3.112, 22.573], [9.747, 5.608, 24.337], [8.006, 8.362, 22.576], [9.533, 8.544, 18.853], [9.746, 4.232, 22.866], [9.747, 2.8, 24.394], [6.183, 9.729, 20.722], [7.982, 9.844, 18.75], [8.057, 5.806, 20.195], [2.747, 4.233, 22.866], [9.683, 9.728, 20.711], [2.754, 8.051, 24.387], [1.35, 10.057, 16.786], [9.754, 0.359, 24.345], [2.827, 3.286, 19.016], [6.33, 6.982, 20.449], [2.748, 2.801, 24.393], [2.753, 9.484, 22.862], [8.006, 0.386, 22.388], [4.501, 5.637, 22.381], [9.871, 6.964, 20.084], [0.998, 1.648, 23.965], [2.755, 0.36, 24.33], [4.415, 7.515, 19.013], [1.885, 8.135, 15.597], [3.042, 9.702, 20.616], [6.14, 3.377, 19.068], [6.25, 4.233, 22.868], [7.997, 3.108, 22.574], [0.997, 6.899, 23.965], [9.604, 1.688, 19.862], [1.343, 6.81, 18.216], [7.998, 5.636, 22.384], [0.884, 5.553, 20.232], [4.445, 1.195, 15.546], [4.512, 2.072, 18.66], [0.996, 0.39, 22.384], [10.251, 8.724, 16.896], [6.257, 9.484, 22.863], [6.276, 8.447, 18.947], [2.592, 1.69, 20.275], [7.586, 3.89, 14.558], [3.954, 6.186, 15.806], [3.185, 4.37, 15.494], [0.728, 6.803, 16.418], [5.693, 8.092, 16.944], [1.038, 4.156, 18.821], [5.161, 3.932, 15.455], [1.515, 5.319, 15.493], [2.857, 3.443, 16.967], [9.737, 2.26, 14.716], [3.993, 8.077, 16.01], [5.765, 0.898, 16.913], [1.918, 0.562, 15.125], [0.458, 0.825, 12.536], [9.719, 3.038, 17.265], [7.922, 7.288, 18.542], [7.037, 5.994, 16.381], [7.078, 9.528, 13.49], [0.939, 9.428, 18.98], [4.536, 4.645, 18.788], [6.919, 2.278, 17.478]]}, "run_times": ["melt and quench of 2 cells with the learned potential PET-MAD, 64 runs (166 atoms): 1,967 to 9,373 s each on 4 vCPUs (AMD EPYC, Intel Xeon).", "r²SCAN relaxation, 128 runs (166 atoms): 128 to 1,095 s each on 16 vCPUs (AMD EPYC, Intel Xeon).", "HSE06 single point, 4 runs (166 atoms): 546 to 1,048 s each on 16 vCPUs (AMD EPYC, Intel Xeon)."]}